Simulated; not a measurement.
{"formula": "CsMn(CO3)2", "space_group": "P-1", "property": "magnetic ordering temperature, exchange couplings and magnons", "method": {"name": "r²SCAN+U (U = 1.7 eV on Mn) fit to collinear orders' energies, with a classical Monte Carlo", "program": "The DFT code and UppASD 6.0.2", "known_error": "On oxides and fluorides with a U it was mostly too low, and came within a quarter of the measured ordering temperature for 7 of 9 in our first test but only 1 of 11 in a second, where it gave 0.1 to 2 times the measured one, and it was far too high for a ferromagnetic iodide."}, "notes": ["The couplings are from the energies of collinear orders, with the relaxed crystal held. 20 runs were made, in cells of up to 40 atoms. The k-meshes have 18 to 40 points.", "The Curie–Weiss temperature is much rougher than an ordering temperature, and can have the wrong sign where couplings compete.", "A coupling's neighbours are the number of such pairs that an atom of its first site has, on average.", "With the same couplings, quantum spins S would have mean-field and Curie–Weiss temperatures (S + 1)/S times as large as these classical ones.", "With a U the couplings and magnons may still be too strong. Classical spins order too low, which can hide that in the temperature.", "The remaining notes are on the crystal's structure and ground state.", "In our tests on oxides, the gap in r²SCAN with a U missed measured ones by 0.5 eV on average, and was about as often too wide as too narrow.", "r²SCAN+U can choose the wrong magnetic order, or give one to a crystal that really has none."], "caution": "Some of these results are doubtful; see the notes after them.", "structure": {"cell": {"a": 4.717, "b": 4.93, "c": 7.355, "alpha": 92.45, "beta": 106.38, "gamma": 118.21}, "sites": [["Cs", "1a", 0, 0, 0], ["Mn", "1g", 0, 0.5, 0.5], ["C", "2i", 0.4414, 0.2382, 0.6627], ["O", "2i", 0.201, 0.2956, 0.6679], ["O", "2i", 0.2767, 0.5287, 0.3429], ["O", "2i", 0.407, 0.9728, 0.6816]], "relaxed_in": "r²SCAN+U (U = 1.7 eV on Mn)", "starting_structure": "a guess, made by putting other elements into another crystal's structure, and relaxing or resizing it with learned potentials"}, "values": {"neel_temperature_K": 30, "mean_field_temperature_K": 67, "curie_weiss_temperature_K": 1.8, "model_keeps_the_order": true, "magnon_bandwidth_meV": 13, "fastest_magnon_speed_km_per_s": 3.6, "mean_spins_with_what_they_induce_μB": {"Mn": 4.0}, "chief_couplings": [{"pair": "Mn–Mn", "distance_Å": 4.72, "neighbours": 2, "spins": "parallel", "J_meV": 4.48}, {"pair": "Mn–Mn", "distance_Å": 4.93, "neighbours": 2, "spins": "opposed", "J_meV": -0.92}, {"pair": "Mn–Mn", "distance_Å": 4.96, "neighbours": 2, "spins": "opposed", "J_meV": -3.32}]}, "ground_state": {"method": "r²SCAN+U", "program": "dft", "energy_above_hull_meV_per_atom": 0, "magnetic_order": "antiferromagnetic"}, "notes_on_the_results": {"notes": ["They are fitted to E = −Σ J e·e over pairs of unit vectors, so a positive J favours parallel spins. There are 7 couplings, out to 8.3 Å, which take in those of longer bonds. Of the couplings, 4 are too small to tell from none, and taken as none. The fit misses the energies by 0.02 meV per spin, where those energies span 16 meV per spin.", "All of one atom's couplings add up to: Mn +17.4 meV. In such a sum each counts as positive where it favours this order. In the model, parallel spins lie 8.5 meV per spin above this order, with the structure held.", "In the model this order is stable against every small turn, so no spiral, canting or other order lies lower.", "In one direction its order has next to no stiffness, since its layers or chains are hardly coupled or since couplings cancel, and a lone layer or chain of such spins never quite orders. So the Monte Carlo's figure is only an estimate: the temperature at which the order spreads across the finite sample that was simulated, or across one of its layers. Whether and where the real crystal orders would depend on its anisotropy and on quantum fluctuations, which are left out.", "The magnons are from linear spin-wave theory without anisotropy. The long waves' speed in the slowest direction couldn't be settled."]}, "run_times": {"this_property": ["r²SCAN+U single point, 20 runs (spin-polarised): from 6 s (20 atoms, 36 k-points) to 17 s (40 atoms, 18 k-points) on 16 vCPUs (Intel Xeon), summing to 3.3 min.", "UppASD, classical Heisenberg Monte Carlo temperature scan with the model's ground state and spin waves (2 spins and 6 couplings per cell, supercells of some thousands of spins): 17 s on 16 vCPUs (AMD EPYC).", "Together these used 58 vCPU-minutes."]}}